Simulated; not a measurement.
{"formula": "TaMn2Pt9", "space_group": "P4/mmm", "property": "magnetic moments under pressure", "method": {"name": "r²SCAN, from cells of slightly less and more volume with the shape and atoms relaxed, at 0 K", "program": "dft", "known_error": "In our tests of r²SCAN on three strongly magnetic metals, the net moment's fall with pressure was within 12% of the measured one in two of them, but three times too small in YFe₂, and in 29 crystals whose d ln m/d ln V was 1 or more, another meta-GGA found no magnetic order in half, and typically differed by a factor of two in the rest."}, "notes": ["The values leave out spin–orbit coupling.", "The remaining notes are on the crystal's structure and ground state.", "r²SCAN can give a metal moments that are too large, or that the real one lacks, and can choose the wrong order."], "caution": "The crystal's structure or ground state is in some doubt; see the notes after the results.", "values": {"log_moment_slope_with_log_volume": 0.38, "hydrostatic_bulk_modulus_GPa": 241}, "structure": {"cell": {"a": 3.936, "c": 11.784}, "sites": [["Ta", "1a", 0, 0, 0], ["Mn", "2g", 0, 0, 0.3386], ["Pt", "1c", 0.5, 0.5, 0], ["Pt", "2e", 0, 0.5, 0.5], ["Pt", "2h", 0.5, 0.5, 0.3326], ["Pt", "4i", 0, 0.5, 0.1648]], "relaxed_in": "r²SCAN", "starting_structure": "a calculated one from the Alexandria database"}, "ground_state": {"method": "r²SCAN", "program": "dft", "energy_above_hull_meV_per_atom": 16, "magnetic_order": "ferromagnetic", "kind_of_order_is_decided_in_this_method": false}, "notes_on_the_results": {"notes": ["With 2% less and more volume (steps of 0.02 in ln V), and the shape and atoms relaxed, in the same magnetic order, the pressure changes by +5.09 and −4.56 GPa, which is a bulk modulus of 241 GPa. Each 1% of volume changes a by 0.33% and c by 0.34%.", "The integral of the spin density's size, which is 0.88 μB per atom, changes by −0.75% when squeezed and by +0.78% when stretched, so d ln m/d ln V is 0.38. The net moment changes by −0.055 and +0.059 μB per formula unit.", "The remaining notes are on the crystal's structure and ground state.", "The magnetic order is undecided, since the lowest states are too close to rank with confidence."]}, "run_times": {"this_property": ["r²SCAN relaxation in a fixed cell, 7 runs (12 atoms, 486 k-points, spin-polarised): from 14 s (1 step) to 37 s (3 steps) on 16 vCPUs (Intel Xeon), summing to 3.0 min."]}}